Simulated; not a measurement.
{"material": "amorphous SiO₂/largely crystalline HfO₂ with an oxide layer of 75% Ca and 25% Sc", "family": "dipole layers between amorphous silica and largely crystalline hafnia", "design": {"dopant": "Ca", "codopant": "Sc", "share": 25}, "added_cations_1e14_per_cm2": {"Ca": 5.44, "Sc": 1.81}, "method": "Learned potentials made this structure. NEP89 quenched the two films, and PET-MAD relaxed them, and then, with every mass set to 25 u, melted the middle of the stack at 5000 K, held it at 3200 K for 4.5 ps, cooled it to 1400 K in 9 ps and then to 100 K, and relaxed it. r²SCAN at 500 eV (PAW, Γ point, dipole correction) then relaxed it for up to 12 steps, towards 0.12 eV/Å. Atoms tagged 0 stayed where the potentials put them, and those tagged 2 moved as one body. The undoped stacks' and crystalline oxides' values were calculated beforehand in the DFT code, with the same PAW files. A threshold shift is the vacuum step of a blank, which is the same stack with a layer of HfO₂, less this stack's.", "check_against_measurements": "This method missed its check: for six elements, differences between mean shifts were 0.32 V off, where 0.25 was allowed and predicting no change gives 0.44. That supports a large change's direction, and not its size. The other quantities are unchecked. No measured shift was compared for Ca. Measured with Sc alone, in other stacks: −0.05 V for a whole film of its oxide, with fixed charge taken out (Adachi et al., ECS Transactions 11(4), 157, 2007).", "limits": "There is no silicon channel, gate metal or fixed charge, and the layer was put at the interface by hand. The potentials have no explicit long-range electrostatics. PET-MAD's energies favour large dipoles more than r²SCAN's do, so it probably exaggerates differences between layers. The slab's free faces can set its gap. The melt's height is fixed by an assumed volume for each oxide, which the added thickness mostly repeats.", "note": "This is one small glass. Its step scatters from glass to glass by 0.6 to 1.2 V, depending on the layer, so only the mean of many is a prediction. A state's shares are as the DFT code divides it among the atoms, and another division would give other shares.", "zero_of_the_shifts": "The blank only adds HfO₂ to HfO₂, which should shift nothing, yet its vacuum step lies 0.26 ± 0.05 V from that of the stack with no layer, for an unknown cause. So the zero of these shifts is unsure by about that much, and those from the blank were mostly more negative than the measured ones.", "threshold_shift_of_all_cells_V": {"mean": -0.64, "standard_error": 0.078, "cells": 128, "mean_from_the_stack_with_no_layer": -0.376}, "r2SCAN": {"vacuum_step_hafnia_less_silica_eV": -0.417, "slab_gap_eV": 4.316, "highest_filled_state_shares": {"Si": 0.0, "O": 0.94, "Hf": 0.04, "Ca": 0.01, "Sc": 0.0}, "lowest_empty_state_shares": {"Si": 0.08, "O": 0.46, "Hf": 0.21, "Ca": 0.04, "Sc": 0.22}, "threshold_shift_V": -1.189, "largest_force_left_eV_per_angstrom": 0.343, "dopants": {"Ca": {"effective_coordination_number": 4.7, "oxygen_bond_angstrom": 2.299, "share_of_its_oxygens_on_Si": 0.37, "share_of_its_oxygens_on_Hf": 0.7}, "Sc": {"effective_coordination_number": 4.61, "oxygen_bond_angstrom": 2.064, "share_of_its_oxygens_on_Si": 0.78, "share_of_its_oxygens_on_Hf": 0.22}}, "Si_O_Si_bridges": 41, "oxygens_on_one_Si": 14, "O_O_bonds": 0}, "structure_from_the_learned_potentials": {"cell_angstrom": [10.5, 10.5, 29.0], "elements": "Si Si O O Si O O Si O Si Si Si O O O O Si Si O O O O Si O O O O O Si O Si O O O O O Si O Si O Si O O O O O O O O O Si O Si Si Si Si O Si O O O O O Si Si O O O O O O Si O Hf O Hf O O O O O O O O O Hf O Hf Hf O O O O O O Hf Hf O Hf Hf O O O O O O Hf Hf O Hf Hf Hf O O Hf O Hf O O Hf O Hf O O Hf Hf O Hf O O O O O O Hf O O O O Hf O Hf O O O O O Ca O O O Sc Ca O O Ca Sc Ca Ca O Ca", "tags": "01100001000110100010110101011010010101101011100000010111000111101101010122212111112121121221121211112112222111212221222222221211222111221122111111111111111111111", "positions_angstrom": [[4.136, 7.156, 6.525], [8.115, 9.062, 12.455], [7.712, 2.495, 11.134], [8.192, 3.64, 8.843], [0.783, 10.255, 6.177], [3.46, 0.611, 9.209], [5.888, 6.121, 8.743], [3.329, 5.056, 13.08], [10.328, 5.417, 8.121], [1.398, 2.364, 6.67], [1.23, 7.497, 6.096], [8.879, 6.292, 16.158], [7.599, 7.688, 11.578], [1.045, 3.868, 6.246], [3.977, 2.462, 10.919], [9.166, 0.664, 9.042], [3.33, 0.616, 7.601], [4.938, 7.411, 9.14], [3.794, 3.611, 13.642], [4.761, 0.127, 7.062], [6.983, 1.84, 13.576], [7.263, 5.198, 13.46], [5.347, 4.935, 7.721], [2.789, 0.034, 11.844], [4.253, 4.158, 8.63], [7.751, 8.966, 13.979], [7.31, 9.97, 7.278], [1.509, 6.45, 9.932], [8.884, 6.718, 11.243], [4.71, 5.647, 6.405], [7.564, 3.869, 10.321], [0.608, 2.029, 8.051], [0.932, 1.259, 5.541], [0.949, 0.442, 10.194], [3.703, 7.352, 8.083], [4.398, 6.181, 13.556], [5.804, 9.42, 7.346], [5.977, 4.213, 10.52], [8.836, 5.031, 13.551], [8.168, 1.87, 6.896], [10.488, 1.516, 9.452], [9.794, 10.191, 6.773], [9.921, 7.421, 15.579], [7.383, 10.372, 11.76], [2.345, 8.858, 9.867], [0.265, 6.257, 5.652], [1.03, 7.616, 7.725], [5.348, 8.243, 6.278], [2.071, 10.156, 7.195], [5.714, 8.797, 8.85], [7.937, 3.423, 7.269], [10.35, 2.699, 10.572], [8.584, 0.428, 7.52], [2.505, 10.395, 10.277], [4.348, 3.873, 10.317], [2.494, 7.488, 10.716], [6.418, 3.913, 7.093], [10.377, 4.962, 6.559], [2.784, 7.264, 5.668], [4.214, 7.314, 10.59], [9.698, 8.998, 12.086], [8.246, 5.248, 10.863], [9.639, 3.779, 12.925], [0.256, 6.779, 8.89], [7.767, 1.35, 12.278], [1.833, 5.485, 13.517], [2.973, 2.084, 6.972], [9.578, 7.27, 9.878], [0.846, 8.879, 5.325], [2.008, 7.746, 12.21], [8.918, 4.305, 6.314], [10.366, 2.551, 12.217], [3.623, 0.268, 23.61], [10.243, 7.265, 22.147], [6.109, 2.016, 21.847], [8.825, 5.686, 19.592], [6.107, 5.515, 21.854], [4.848, 7.318, 19.958], [4.938, 9.035, 17.932], [5.889, 3.516, 16.07], [1.614, 5.481, 17.817], [1.744, 0.234, 16.583], [0.858, 9.014, 21.855], [4.945, 5.723, 17.582], [0.855, 5.516, 21.86], [0.984, 7.265, 17.389], [9.416, 1.232, 12.578], [2.33, 2.016, 23.239], [6.196, 0.262, 18.264], [8.871, 3.764, 23.615], [8.832, 2.021, 21.651], [9.76, 1.704, 17.811], [10.079, 0.259, 20.043], [3.585, 2.023, 21.655], [7.612, 0.163, 19.715], [10.242, 3.765, 22.144], [3.477, 1.869, 19.466], [4.182, 0.921, 14.348], [0.852, 0.458, 18.212], [8.763, 1.883, 19.53], [6.108, 9.014, 21.852], [10.239, 9.089, 17.922], [4.669, 1.784, 17.836], [3.583, 9.013, 21.658], [3.621, 3.765, 23.613], [8.829, 5.514, 21.658], [2.329, 5.514, 23.244], [3.674, 9.018, 19.529], [7.46, 8.98, 17.895], [8.857, 8.992, 19.472], [2.329, 9.014, 23.242], [5.773, 1.769, 15.132], [8.872, 0.268, 23.605], [8.87, 7.265, 23.617], [7.578, 9.014, 23.24], [7.124, 5.099, 18.734], [10.246, 0.266, 22.138], [6.43, 3.764, 23.665], [3.58, 5.514, 21.657], [7.58, 2.016, 23.235], [3.62, 7.264, 23.612], [4.996, 0.266, 22.141], [6.432, 0.267, 23.665], [1.18, 3.764, 23.671], [1.004, 7.305, 13.969], [7.578, 5.514, 23.242], [2.324, 7.867, 18.717], [5.732, 3.782, 18.089], [1.183, 0.266, 23.665], [1.18, 7.267, 23.675], [6.43, 7.266, 23.667], [1.104, 9.349, 14.089], [4.884, 0.27, 19.998], [2.38, 0.076, 19.525], [4.992, 3.765, 22.14], [8.832, 9.011, 21.657], [4.519, 3.692, 19.786], [2.041, 7.483, 15.684], [0.858, 2.017, 21.852], [4.993, 7.263, 22.141], [1.789, 2.407, 18.651], [6.197, 7.234, 18.295], [10.096, 7.258, 20.011], [9.692, 3.801, 19.85], [7.584, 7.341, 19.759], [1.255, 1.991, 12.771], [9.209, 5.027, 15.151], [8.534, 9.45, 15.949], [7.35, 6.741, 16.359], [3.626, 4.957, 11.365], [7.066, 2.337, 18.602], [0.695, 10.262, 12.498], [5.667, 5.568, 15.255], [9.563, 5.922, 17.603], [9.613, 6.336, 12.717], [3.004, 9.655, 15.335], [3.327, 1.883, 12.752], [3.245, 5.695, 19.297], [0.349, 3.736, 17.628], [6.7, 0.509, 16.289], [5.874, 6.155, 11.953]]}, "structure_after_r2SCAN": {"cell_angstrom": [10.5, 10.5, 29.0], "elements": "Si Si O O Si O O Si O Si Si Si O O O O Si Si O O O O Si O O O O O Si O Si O O O O O Si O Si O Si O O O O O O O O O Si O Si Si Si Si O Si O O O O O Si Si O O O O O O Si O Hf O Hf O O O O O O O O O Hf O Hf Hf O O O O O O Hf Hf O Hf Hf O O O O O O Hf Hf O Hf Hf Hf O O Hf O Hf O O Hf O Hf O O Hf Hf O Hf O O O O O O Hf O O O O Hf O Hf O O O O O Ca O O O Sc Ca O O Ca Sc Ca Ca O Ca", "tags": "01100001000110100010110101011010010101101011100000010111000111101101010122212111112121121221121211112112222111212221222222221211222111221122111111111111111111111", "positions_angstrom": [[4.136, 7.156, 6.525], [8.144, 9.037, 12.369], [7.758, 2.468, 11.112], [8.192, 3.64, 8.843], [0.783, 10.255, 6.177], [3.46, 0.611, 9.209], [5.888, 6.121, 8.743], [3.345, 5.024, 13.022], [10.328, 5.417, 8.121], [1.398, 2.364, 6.67], [1.23, 7.497, 6.096], [9.17, 6.197, 15.96], [7.602, 7.661, 11.524], [1.045, 3.868, 6.246], [4.017, 2.428, 10.918], [9.166, 0.664, 9.042], [3.33, 0.616, 7.601], [4.938, 7.411, 9.14], [3.751, 3.59, 13.644], [4.761, 0.127, 7.062], [6.976, 1.716, 13.511], [7.361, 5.141, 13.373], [5.347, 4.935, 7.721], [2.836, -0.011, 11.84], [4.253, 4.158, 8.63], [7.783, 8.992, 13.891], [7.31, 9.97, 7.278], [1.496, 6.468, 9.955], [8.886, 6.7, 11.178], [4.71, 5.647, 6.405], [7.58, 3.842, 10.318], [0.608, 2.029, 8.051], [0.932, 1.259, 5.541], [0.967, 0.385, 10.174], [3.703, 7.352, 8.083], [4.424, 6.135, 13.522], [5.804, 9.42, 7.346], [5.996, 4.168, 10.493], [8.934, 4.971, 13.432], [8.168, 1.87, 6.896], [10.514, 1.471, 9.439], [9.794, 10.191, 6.773], [9.92, 7.394, 15.186], [7.455, 10.341, 11.618], [2.394, 8.854, 9.82], [0.265, 6.257, 5.652], [1.03, 7.616, 7.725], [5.348, 8.243, 6.278], [2.071, 10.156, 7.195], [5.714, 8.797, 8.85], [7.937, 3.423, 7.269], [10.427, 2.652, 10.543], [8.584, 0.428, 7.52], [2.531, 10.376, 10.276], [4.375, 3.835, 10.301], [2.512, 7.506, 10.699], [6.418, 3.913, 7.093], [10.377, 4.962, 6.559], [2.784, 7.264, 5.668], [4.22, 7.304, 10.589], [9.74, 8.93, 12.024], [8.24, 5.246, 10.793], [9.691, 3.717, 12.787], [0.256, 6.779, 8.89], [7.803, 1.296, 12.232], [1.817, 5.436, 13.306], [2.973, 2.084, 6.972], [9.552, 7.288, 9.815], [0.846, 8.879, 5.325], [2.062, 7.848, 12.19], [8.918, 4.305, 6.314], [10.437, 2.47, 12.177], [4.329, 0.004, 23.319], [10.949, 7.001, 21.856], [6.815, 1.752, 21.556], [9.494, 5.426, 19.307], [6.812, 5.251, 21.563], [5.463, 7.085, 19.726], [5.616, 8.735, 17.724], [6.322, 3.345, 15.86], [2.075, 5.221, 17.724], [2.84, -0.68, 16.804], [1.563, 8.75, 21.563], [5.466, 5.448, 17.472], [1.561, 5.252, 21.569], [1.516, 7.064, 17.365], [9.46, 1.169, 12.537], [3.036, 1.752, 22.948], [6.869, -0.041, 18.018], [9.577, 3.5, 23.324], [9.538, 1.757, 21.36], [10.469, 1.347, 17.486], [10.773, -0.003, 19.748], [4.291, 1.759, 21.364], [8.294, -0.088, 19.456], [10.948, 3.502, 21.852], [4.155, 1.586, 19.186], [4.312, 0.819, 14.31], [1.588, 0.112, 18.034], [9.456, 1.62, 19.21], [6.813, 8.751, 21.56], [10.854, 8.848, 17.669], [5.306, 1.491, 17.477], [4.289, 8.75, 21.367], [4.327, 3.501, 23.322], [9.535, 5.251, 21.367], [3.035, 5.25, 22.952], [4.28, 8.776, 19.252], [8.125, 8.734, 17.616], [9.486, 8.731, 19.202], [3.034, 8.75, 22.951], [5.954, 1.509, 15.23], [9.577, 0.004, 23.314], [9.576, 7.002, 23.326], [8.284, 8.75, 22.948], [7.784, 4.832, 18.489], [10.952, 0.002, 21.847], [7.136, 3.5, 23.373], [4.286, 5.251, 21.366], [8.286, 1.752, 22.944], [4.326, 7.001, 23.32], [5.701, 0.002, 21.849], [7.138, 0.004, 23.373], [1.886, 3.5, 23.379], [1.005, 7.22, 13.863], [8.284, 5.25, 22.95], [2.921, 7.53, 18.652], [6.393, 3.555, 17.872], [1.888, 0.003, 23.374], [1.886, 7.004, 23.383], [7.136, 7.002, 23.376], [1.064, 9.35, 14.138], [5.549, 0.035, 19.687], [3.006, -0.133, 19.489], [5.698, 3.501, 21.848], [9.538, 8.748, 21.365], [5.177, 3.386, 19.523], [2.166, 7.224, 15.461], [1.564, 1.753, 21.56], [5.698, 6.999, 21.85], [2.516, 2.056, 18.2], [6.79, 6.99, 18.094], [10.787, 6.995, 19.685], [10.369, 3.528, 19.49], [8.241, 7.079, 19.509], [1.311, 1.914, 12.771], [9.466, 4.921, 14.971], [9.094, 9.479, 15.641], [7.614, 6.447, 16.203], [3.676, 4.93, 11.328], [7.738, 2.073, 18.318], [0.728, 10.196, 12.488], [5.812, 5.368, 15.16], [10.052, 5.912, 17.306], [9.674, 6.274, 12.584], [3.311, 9.295, 14.836], [3.432, 1.828, 12.776], [3.828, 5.419, 19.109], [1.033, 3.412, 17.276], [7.256, 0.315, 16.062], [5.908, 6.106, 11.918]]}, "run_times": ["melt and quench of 2 cells with the learned potential PET-MAD, 64 runs (161 atoms): 2,062 to 7,058 s each on 4 vCPUs (AMD EPYC, Intel Xeon).", "r²SCAN relaxation, 128 runs (161 atoms): 92 to 856 s each on 16 vCPUs (AMD EPYC, Intel Xeon).", "HSE06 single point, 4 runs (161 atoms): 427 to 442 s each on 16 vCPUs (AMD EPYC)."]}